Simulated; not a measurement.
{"formula": "Bi2S3", "space_group": "Pnma", "property": "surface energy and band edges", "of": {"face": "(2 0 1)", "termination": "S, with 2 Bi at 0.89 Å beneath it as cut"}, "method": {"name": "r²SCAN+rVV10 on a slab, with HSE06 for the band edges that are marked so", "program": "our DFT code", "known_error": "In our tests on ten faces, ionisation energies were on average 0.4 eV off in HSE06 and 0.8 in r²SCAN, and up to 1.1 and 1.7 too low (MgO), and seven faces' affinities 0.3 and 0.4 eV off on average, and up to 0.9 and 1.2; the surface energy is untested."}, "notes": ["The band edges are the crystal's own, and leave out the face's states in the gap.", "Layers, chains or molecules can stay where the learned potential left them, with forces under the limit, so the outer atoms' moves are unsure.", "The cut breaks 6.0 Bi–S (2.96 to 2.99 Å) bonds per nm², besides 8.1 Bi–S (3.33 to 3.40 Å) contacts, for the two new faces together.", "The slab is bare and stoichiometric. A learned potential (PET-OMat) chose its cut and starting positions, from which r²SCAN+rVV10 relaxed it, with its middle held. A reconstruction may have been missed.", "The remaining notes are on the crystal's structure and ground state.", "Without spin–orbit coupling, the gap in r²SCAN+rVV10 of a compound of Pb, Bi or Po can be far wider than the real one, as it is in PbTe and Bi₂Te₃.", "With spin–orbit coupling a gap in r²SCAN+rVV10 is usually too narrow, so it needn't be nearer the real one than the gap without."], "caution": "The crystal's structure or ground state is in some doubt; see the notes after the results.", "structure": {"cell": {"a": 11.361, "b": 3.987, "c": 11.076}, "sites": [["Bi", "4c", 0.0132, 0.25, 0.1742], ["Bi", "4c", 0.3393, 0.25, 0.9672], ["S", "4c", 0.0491, 0.25, 0.6286], ["S", "4c", 0.2141, 0.25, 0.3067], ["S", "4c", 0.3784, 0.25, 0.5573]], "relaxed_in": "r²SCAN+rVV10", "starting_structure": "a measured one from the Crystallography Open Database", "slab": {"atoms": 80, "thickness_A": 20.2, "surface_cell": {"a": 3.99, "b": 24.89, "gamma": 90.0}}}, "values": {"surface_energy_J_per_m2": 0.41, "ionisation_energy_eV": 5.74, "electron_affinity_eV": 4.13, "ionisation_energy_hse06_eV": 5.98, "electron_affinity_hse06_eV": 4.0, "gap_at_face_eV": 1.33, "filled_surface_states_above_valence_top_eV": 0.14, "empty_surface_states_below_conduction_bottom_eV": 0.13, "tensile_surface_stress_averaged_over_directions_N_per_m": 0.0, "outer_atoms_move_out_from_slab_middle_A": {"S": -0.09}}, "ground_state": {"method": "r²SCAN+rVV10", "program": "our DFT code", "energy_above_hull_meV_per_atom": 0, "magnetic_order": "none"}, "notes_on_the_results": {"notes": ["The values leave out spin–orbit coupling, which takes the crystal's gap from 1.60 to 1.13 eV, and can move both band edges.", "The remaining notes are on the crystal's structure and ground state.", "Only estimates put some other structures of this formula higher, so one may still be lower. They rest partly on a stored DFT result in ABINIT's r²SCAN, shifted by a fit to the scale of our DFT code's r²SCAN+rVV10, and partly on a structure that a learned potential relaxed, and DFT didn't."]}, "run_times": {"this_property": ["The learned potential PET-OMat, first guess at the structure, which DFT may not use (20 atoms): 12 s on 4 vCPUs (AMD EPYC).", "The learned potential PET-OMat, screening and relaxations of candidate slabs, 3 runs (at most 128 atoms): from 72 s (1 face) to 4.8 min (13 faces) on 16 vCPUs, summing to 7.9 min.", "Our DFT code, r²SCAN+rVV10 relaxation in a fixed cell, 6 runs (cell with vacuum): from 1.9 min (20 atoms, 10 k-points, 4 steps) to 34 min (120 atoms, 6 k-points, 7 steps) on 16 vCPUs, summing to 94 min.", "Our DFT code, r²SCAN+rVV10 single point, 4 runs (20 atoms): from 42 s (36 k-points) to 1.8 min (12 k-points, cell with vacuum) on 4 vCPUs (Intel Xeon), summing to 4.5 min.", "Our DFT code, r²SCAN+rVV10 single point, 8 runs: from 18 s (40 atoms, 24 k-points) to 4.4 min (120 atoms, 6 k-points, cell with vacuum) on 16 vCPUs, summing to 18 min.", "Our DFT code, r²SCAN+rVV10 single point with band energies, 3 runs (cell with vacuum): from 3.1 min (40 atoms, 12 k-points, bands at 21 k-points) to 13 min (120 atoms, 6 k-points, bands at 14 k-points) on 16 vCPUs (AMD EPYC), summing to 23 min.", "Our DFT code, r²SCAN+rVV10 single point with band energies (20 atoms, 24 k-points, bands at 1 k-point): 41 s on 4 vCPUs (Intel Xeon).", "Our DFT code, HSE06 single point with band energies (20 atoms, 24 k-points, bands at 5 k-points): 3.1 min on 32 vCPUs (AMD EPYC).", "Our DFT code, HSE06 single point (20 atoms, 8 k-points, cell with vacuum): 5.2 min on 16 vCPUs (Intel Xeon).", "Our DFT code, HSE06 single point, 2 runs (cell with vacuum): 13 min (60 atoms, 4 k-points) and 16 min (80 atoms, 2 k-points) on 32 vCPUs (AMD EPYC).", "Together these used 57 vCPU-hours.", "These runs were for 3 cuts of its faces together."]}}